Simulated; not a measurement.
{"material": "amorphous Ti₇₁Hf₁₅Zr₁₄ oxide", "family": "optical oxide films and glasses", "design": {"base": "Ti", "second": "Zr", "second_percent": 14, "third": "Hf", "third_percent": 15, "fourth": null, "fourth_percent": 0}, "nominal_atomic_percent": {"Hf": 5.0, "O": 66.67, "Ti": 23.67, "Zr": 4.67}, "method": "One cell of this glass, which learned potentials quenched from the melt and DFT then relaxed. One cell's values scatter about the glass's. Springs kept the hot anions from pairing. So fast a quench leaves more disorder than a real glass has, and the composition may really crystallise or unmix. VASP then calculated the cells in r²SCAN+rVV10 at one k-point, without spin. A cell counts as relaxed if no force is over 0.15 eV/Å. A learned potential proposes how the ions follow a strain or a field, and directions in which it slides are pinned. That can leave one cell's modulus a fifth too high. The moduli are Voigt's averages, an upper bound. Neighbours are counted within 1.32 times the cation's usual distance to its three nearest anions, and their means are over the cations. The mean bond length averages each kind of bond's median. The formation energy is from the elements' crystals and molecules, whose runs had their own cutoff and k-meshes, with no correction. The electrons' responses are plain r²SCAN's. The spectrum is of independent electrons on a finer mesh, with the empty bands raised by HSE06's shift. Tauc's line is fitted where α is 30,000 to 200,000 per cm, and no gap is given where it ends well below the cells' lowest transitions. The index is at 633 nm, from ε∞ in a finite field, with that spectrum's dispersion.", "check_against_measurements": {"summary": "Against measurements on dense films and bulk glasses of oxides and oxynitrides, this method's mean error, and its root-mean-square error in a change, were: density 1% low and 5% (45 cases); Young's modulus 18% low and 21% (29 cases); index 1% high and 3% (34 cases); dielectric constant κ 3% low and 37% (76 cases); Tauc gap 13% low and 23% (31 cases, and 1 with no value). Over amorphous materials of all sorts, they were 1% high and 2% for 50 bond lengths, and 1% high and 13% for 53 coordination numbers. No formation energy or thermal conductivity was compared.", "properties": {"density": {"bar": "met", "least_change_taken_as_resolved": "12%"}, "Young's modulus": {"bar": "missed, with an error in a change of 21% (23% among films), against a bar of 11% and 64% for predicting no change", "least_change_taken_as_resolved": "26%"}, "refractive index": {"bar": "missed, with an error in a change of 4.1% among films, against a bar of 3.5% and 19% for predicting no change", "least_change_taken_as_resolved": "7%"}, "dielectric constant κ": {"bar": "missed, with an error in a change of 37% (45% among films), against a bar of 15% and 90% for predicting no change", "least_change_taken_as_resolved": "57%"}, "Tauc gap": {"bar": "missed, with an error in a change of 23%, against a bar of 9% and 39% for predicting no change", "least_change_taken_as_resolved": "26%"}, "mean bond length": {"bar": "missed, with an error in a change of 2.7% among films, against a bar of 2% and 22% for predicting no change", "least_change_taken_as_resolved": "4%"}, "mean coordination number": {"bar": "missed, with an error in a change of 13% (15% among films), against a bar of 10% and 69% for predicting no change", "least_change_taken_as_resolved": "17%"}}}, "atoms_in_the_cell": {"Hf": 5, "O": 68, "Ti": 24, "Zr": 5}, "density_g_per_cm3": 5.113, "youngs_modulus_gpa": 139.966, "mean_coordination": 5.941, "mean_bond_length_angstrom": 2.008, "formation_energy_ev_per_atom": -3.423, "bulk_modulus_gpa": 126.226, "shear_modulus_gpa": 53.211, "failures": [], "structure_from_the_learned_potential": {"cubic_cell_side_angstrom": 10.516, "positions_angstrom": {"Hf": [[10.282, 2.88, 9.376], [2.035, 5.355, 9.654], [2.867, 1.736, 10.306], [6.586, 7.915, 1.235], [3.503, 8.076, 2.998]], "O": [[2.663, 1.168, 6.384], [0.638, 6.43, 5.985], [8.432, 4.188, 2.884], [9.785, 8.639, 4.602], [5.475, 9.254, 0.049], [2.625, 5.022, 1.202], [10.02, 10.444, 2.31], [5.776, 0.976, 4.962], [9.386, 4.258, 5.883], [7.495, 7.528, 3.128], [6.67, 8.608, 5.815], [9.471, 1.913, 0.83], [1.455, 1.129, 3.97], [0.425, 6.164, 0.369], [8.188, 5.531, 8.354], [7.863, 10.24, 4.124], [4.211, 3.13, 0.478], [9.06, 4.186, 0.031], [1.635, 3.321, 10.035], [8.004, 9.569, 1.133], [0.612, 2.763, 7.422], [7.84, 6.306, 5.984], [6.256, 2.632, 7.555], [3.918, 2.19, 8.578], [1.782, 1.302, 1.507], [4.406, 9.728, 6.142], [5.564, 5.47, 5.037], [1.59, 8.763, 7.491], [1.222, 3.649, 5.188], [5.916, 0.202, 7.975], [2.529, 4.912, 7.556], [3.38, 4.943, 3.723], [0.131, 5.622, 3.667], [4.275, 3.385, 5.887], [6.945, 1.665, 2.415], [3.819, 10.029, 3.655], [7.997, 6.793, 0.426], [8.548, 2.852, 8.231], [10.184, 7.881, 2.258], [3.961, 2.384, 3.459], [2.716, 8.924, 1.343], [6.61, 1.838, 10.308], [4.287, 0.803, 1.243], [2.917, 10.352, 9.547], [5.754, 4.224, 2.459], [0.615, 3.464, 2.63], [9.001, 9.007, 7.078], [0.363, 0.891, 9.413], [4.162, 8.371, 8.267], [4.823, 6.893, 1.606], [1.87, 6.918, 2.694], [6.904, 3.267, 4.936], [5.922, 9.588, 2.507], [2.175, 8.333, 4.688], [9.707, 7.517, 8.791], [8.009, 0.99, 6.376], [5.634, 5.007, 7.669], [5.059, 7.866, 4.21], [4.101, 5.251, 9.735], [0.206, 4.93, 8.616], [9.433, 1.998, 4.1], [0.082, 0.304, 6.392], [2.329, 7.411, 9.951], [6.851, 7.913, 8.444], [6.35, 4.601, 0.14], [8.548, 0.076, 9.208], [0.183, 9.179, 0.0], [3.705, 6.861, 6.277]], "Ti": [[3.098, 0.989, 2.905], [4.2, 5.137, 6.609], [9.253, 5.962, 9.963], [9.766, 4.003, 4.042], [5.698, 8.98, 7.52], [1.81, 4.956, 2.846], [0.588, 7.305, 4.413], [8.95, 8.98, 2.863], [4.931, 3.88, 4.065], [5.731, 9.729, 4.395], [4.542, 4.953, 1.08], [1.096, 7.832, 0.936], [9.478, 0.116, 0.377], [2.997, 8.47, 6.429], [0.776, 4.649, 6.751], [6.632, 6.956, 4.721], [0.279, 1.611, 2.633], [8.274, 7.263, 7.602], [3.622, 8.861, 10.037], [9.082, 10.121, 5.694], [5.998, 0.419, 1.055], [1.14, 1.839, 5.899], [7.475, 1.709, 4.214], [7.565, 1.253, 8.154]], "Zr": [[0.051, 9.525, 8.383], [7.548, 3.402, 1.253], [4.591, 1.442, 6.72], [7.575, 4.23, 6.829], [5.343, 3.53, 9.246]]}}, "structure_relaxed_by_dft": {"cubic_cell_side_angstrom": 10.52, "positions_angstrom": {"Hf": [[10.281, 2.885, 9.384], [2.036, 5.355, 9.656], [2.872, 1.739, 10.307], [6.589, 7.925, 1.214], [3.512, 8.083, 2.99]], "O": [[2.668, 1.161, 6.386], [0.645, 6.437, 5.988], [8.432, 4.197, 2.887], [9.796, 8.646, 4.6], [5.479, 9.263, 0.041], [2.631, 5.03, 1.199], [10.013, 10.453, 2.301], [5.782, 0.974, 4.958], [9.398, 4.268, 5.891], [7.49, 7.548, 3.124], [6.677, 8.615, 5.8], [9.484, 1.921, 0.845], [1.455, 1.132, 3.967], [0.429, 6.164, 0.366], [8.191, 5.531, 8.364], [7.87, 10.241, 4.126], [4.211, 3.128, 0.482], [9.06, 4.186, 0.03], [1.637, 3.321, 10.033], [8.001, 9.568, 1.137], [0.627, 2.763, 7.433], [7.83, 6.307, 5.992], [6.264, 2.63, 7.57], [3.917, 2.193, 8.578], [1.782, 1.319, 1.508], [4.416, 9.728, 6.137], [5.565, 5.467, 5.032], [1.596, 8.78, 7.491], [1.225, 3.649, 5.199], [5.91, 0.203, 7.984], [2.528, 4.922, 7.562], [3.38, 4.947, 3.72], [0.143, 5.62, 3.669], [4.285, 3.39, 5.89], [6.951, 1.659, 2.425], [3.824, 10.036, 3.654], [8.005, 6.805, 0.414], [8.561, 2.844, 8.227], [10.191, 7.88, 2.265], [3.97, 2.377, 3.473], [2.706, 8.935, 1.347], [6.609, 1.837, 10.329], [4.288, 0.801, 1.244], [2.891, 10.354, 9.553], [5.744, 4.221, 2.459], [0.613, 3.47, 2.641], [9.005, 9.005, 7.077], [0.332, 0.883, 9.434], [4.166, 8.388, 8.276], [4.822, 6.903, 1.601], [1.874, 6.926, 2.694], [6.932, 3.267, 4.957], [5.915, 9.584, 2.499], [2.186, 8.34, 4.683], [9.725, 7.506, 8.784], [8.004, 0.972, 6.379], [5.628, 5.012, 7.669], [5.062, 7.867, 4.212], [4.104, 5.247, 9.738], [0.202, 4.931, 8.62], [9.44, 2.008, 4.101], [0.081, 0.308, 6.401], [2.338, 7.413, 9.963], [6.862, 7.917, 8.432], [6.35, 4.603, 0.146], [8.534, 0.066, 9.208], [0.165, 9.167, 0.003], [3.721, 6.873, 6.279]], "Ti": [[3.099, 0.986, 2.904], [4.195, 5.147, 6.618], [9.259, 5.962, 9.961], [9.763, 4.01, 4.052], [5.697, 8.984, 7.523], [1.803, 4.958, 2.833], [0.602, 7.313, 4.413], [8.951, 8.98, 2.863], [4.92, 3.889, 4.071], [5.747, 9.73, 4.389], [4.55, 4.959, 1.087], [1.095, 7.832, 0.945], [9.481, 0.125, 0.37], [2.999, 8.486, 6.423], [0.775, 4.647, 6.757], [6.629, 6.957, 4.714], [0.274, 1.609, 2.628], [8.287, 7.257, 7.599], [3.619, 8.87, 10.047], [9.093, 10.116, 5.696], [6.005, 0.428, 1.054], [1.144, 1.836, 5.903], [7.48, 1.705, 4.223], [7.564, 1.245, 8.152]], "Zr": [[0.049, 9.519, 8.392], [7.558, 3.401, 1.257], [4.598, 1.446, 6.721], [7.579, 4.225, 6.842], [5.332, 3.54, 9.258]]}}, "run_times": ["melt and quench on the learned potential PET-MAD-S 1.6 (with VASP's single points, to correct its pressure), 6 runs (99 to 102 atoms): 7,868 to 9,589 s each on 4 vCPUs (AMD EPYC).", "r²SCAN+rVV10 relaxation in VASP, 6 runs (99 to 102 atoms): 378 to 2,210 s each on 16 vCPUs (AMD EPYC, Intel Xeon).", "r²SCAN response to a field in VASP, 4 runs (99 to 102 atoms): 1,128 to 2,112 s each on 16 vCPUs (AMD EPYC, Intel Xeon).", "r²SCAN+rVV10 force constants in VASP, 4 runs (99 to 102 atoms): 619 to 922 s each on 16 vCPUs (AMD EPYC, Intel Xeon).", "r²SCAN+rVV10 elastic constants in VASP, 6 runs (99 to 102 atoms): 902 to 1,599 s each on 16 vCPUs (AMD EPYC, Intel Xeon).", "HSE06 levels in VASP, 4 runs (99 to 102 atoms): 266 to 342 s each on 16 vCPUs (AMD EPYC).", "r²SCAN optical spectrum in VASP, 4 runs (99 to 102 atoms): 601 to 1,171 s each on 16 vCPUs (AMD EPYC)."]}